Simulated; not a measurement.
{"formula": "La3Mg3Co2", "space_group": "C2/m", "property": "altermagnetism and spin splitting", "method": {"name": "r²SCAN", "program": "dft", "known_error": "Its classing of a given order agreed with a second analysis for all 137 antiferromagnets in our tests, so it is as sure as the calculated order and structure."}, "notes": ["The remaining notes are on the crystal's structure and ground state.", "r²SCAN puts the magnetic metals Cr, Fe and Co too low in energy beside many of their compounds, so one that has been made can seem unstable, most of all where that element is among its competing phases.", "r²SCAN can give a metal moments that are too large, or that the real one lacks, and can choose the wrong order."], "structure": {"cell": {"a": 17.721, "b": 4.529, "c": 5.176, "beta": 100.95}, "sites": [["La", "2a", 0, 0, 0], ["La", "4i", 0.1698, 0, 0.5989], ["Mg", "2d", 0, 0.5, 0.5], ["Mg", "4i", 0.3614, 0, 0.9352], ["Co", "4i", 0.2212, 0, 0.0485]], "relaxed_in": "r²SCAN", "starting_structure": "a calculated one from the Alexandria database"}, "values": {"is_altermagnet": false, "largest_spin_moment_within_a_sphere_μB": 0.95}, "ground_state": {"method": "r²SCAN", "program": "dft", "energy_above_hull_meV_per_atom": 100, "magnetic_order": "antiferromagnetic"}, "notes_on_the_results": {"notes": ["In the calculated order, spins are parallel out to 4.53 Å, and opposed in all of the Co–Co pairs at 5.12 Å and in all at 5.18 Å. The real crystal's pattern can be another.", "It isn't an altermagnet, since a translation takes one spin's atoms to the other's, which makes the two spins' bands the same at every k-point. None of the orders that were searched is one."]}}